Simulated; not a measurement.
{"formula": "CsTaB2O6", "space_group": "Pmn2_1", "property": "phonon spectrum", "method": {"name": "harmonic phonons by finite displacements in r²SCAN", "program": "Our DFT code for the forces and phonopy 4.13 for the interpolation, with our own scripts for the force constants and sums", "known_error": "In our tests of r²SCAN, 11 of 136 crystals with a measured structure had an imaginary mode, and in 7 crystals whose lowest mode was at 20i to 73i cm⁻¹, VASP's lay within 9 cm⁻¹ of it."}, "notes": ["The LO–TO splitting is from Born charges and ε∞ found by perturbation theory in our DFT code with r²SCAN.", "The optical frequencies at Γ are without the shift of the longitudinal modes.", "The zone's boundary is listed only where a wave doubles the cell.", "The dispersion's lines are in the reciprocal axes of the conventional cell, and run from Γ up to the wave that doubles the primitive cell. A point with * is interpolated, which is least sure for the lowest branches, and can make a real mode imaginary. At ζ = 0 the longitudinal modes have their shift for that direction. On a superlattice under 10 Å across, a low mode with * can be off by half or more, as one was in our test of HfVGe. Here the interpolation may well make the lowest modes too soft.", "A negative frequency is an imaginary one.", "Wavevectors q are in the reciprocal axes of the conventional cell.", "The values leave out spin–orbit coupling.", "The remaining notes are on the crystal's structure and ground state.", "In a wide-gap oxide of Ti, V, Nb, Ta, Mo or W, the gap in r²SCAN is typically 0 to 15% below the measured edge of absorption, by our tests."], "caution": "Some of these results are doubtful; see the notes after them.", "structure": {"cell": {"a": 7.606, "b": 3.91, "c": 9.834}, "sites": [["Cs", "2a", 0, -0.0164, 0], ["Ta", "2a", 0, 0.5592, 0.3852], ["B", "4b", 0.1626, 0.4938, 0.6741], ["O", "2a", 0, 0.0382, 0.3827], ["O", "2a", 0, 0.4806, 0.7402], ["O", "4b", 0.1756, 0.5334, 0.5378], ["O", "4b", 0.1914, 0.5368, 0.2517]], "relaxed_in": "r²SCAN", "starting_structure": "a measured one from the Crystallography Open Database"}, "values": {"has_imaginary_modes": null, "highest_frequency_cm-1": 1533, "optical_frequencies_at_gamma_cm-1": [14, 26, 50, 52, 60, 63, 68, 72, 106, 110, 160, 168, 170, 174, 177, 180, 190, 207, 218, 223, 230, 245, 258, 267, 278, 280, 315, 328, 341, 348, 374, 523, 538, 555, 556, 561, 602, 646, 654, 670, 671, 696, 697, 725, 728, 941, 947, 1076, 1091, 1209, 1210, 1312, 1315, 1329, 1362, 1378, 1532], "highest_longitudinal_frequency_at_gamma_cm-1": 1533, "frequencies_at_zone_boundary_cm-1": {"q = (0, 1/2, 0)": [-12, 26, 33, 46, 53, 60, 63, 71, 72, 73, 80, 85, 90, 124, 147, 179, 191, 194, 195, 197, 204, 204, 267, 279, 312, 318, 330, 335, 342, 357, 359, 363, 368, 372, 517, 528, 548, 562, 643, 650, 691, 691, 714, 716, 725, 729, 864, 880, 922, 963, 1073, 1086, 1202, 1204, 1302, 1312, 1324, 1328, 1355, 1431], "q = (0, 0, 1/2)": [15, 15, 47, 47, 51, 51, 59, 59, 78, 78, 108, 108, 133, 133, 164, 164, 166, 166, 178, 178, 217, 217, 225, 225, 251, 251, 271, 271, 322, 322, 333, 333, 387, 387, 539, 539, 558, 558, 588, 588, 650, 650, 671, 671, 697, 697, 728, 728, 945, 945, 1083, 1083, 1210, 1210, 1313, 1313, 1369, 1369, 1517, 1517], "q = (1/2, 1/2, 0)": [17, 17, 46, 46, 64, 64, 78, 78, 85, 85, 131, 131, 136, 136, 164, 164, 184, 184, 192, 192, 205, 205, 274, 274, 310, 310, 322, 322, 340, 340, 363, 363, 370, 370, 532, 532, 544, 544, 650, 650, 693, 693, 717, 717, 725, 725, 864, 864, 930, 930, 1088, 1088, 1222, 1222, 1310, 1310, 1333, 1333, 1385, 1385], "q = (1/2, 1/2, 1/2)": [22, 22, 44, 44, 60, 60, 78, 78, 85, 85, 105, 105, 132, 132, 183, 183, 185, 185, 197, 197, 205, 205, 271, 271, 312, 312, 323, 323, 341, 341, 361, 361, 371, 371, 515, 515, 558, 558, 650, 650, 693, 693, 717, 717, 725, 725, 863, 863, 929, 929, 1088, 1088, 1220, 1220, 1319, 1319, 1333, 1333, 1380, 1380], "q = (1/2, 0, 0)": [24, 24, 45, 45, 55, 55, 64, 64, 108, 108, 116, 116, 143, 143, 153, 153, 180, 180, 187, 187, 218, 218, 227, 227, 262, 262, 269, 269, 301, 301, 336, 336, 359, 359, 539, 539, 556, 556, 580, 580, 671, 671, 672, 672, 696, 696, 723, 723, 934, 934, 1090, 1090, 1249, 1249, 1318, 1318, 1371, 1371, 1476, 1476], "q = (0, 1/2, 1/2)": [28, 28, 42, 42, 64, 64, 68, 68, 84, 84, 85, 85, 136, 136, 148, 148, 186, 186, 193, 193, 195, 195, 278, 278, 320, 320, 326, 326, 352, 352, 364, 364, 368, 368, 533, 533, 545, 545, 647, 647, 691, 691, 715, 715, 727, 727, 874, 874, 938, 938, 1080, 1080, 1203, 1203, 1307, 1307, 1329, 1329, 1396, 1396], "q = (1/2, 0, 1/2)": [29, 29, 44, 44, 54, 54, 68, 68, 71, 71, 108, 108, 151, 151, 169, 169, 182, 182, 188, 188, 214, 214, 230, 230, 250, 250, 262, 262, 311, 311, 335, 335, 356, 356, 521, 521, 557, 557, 588, 588, 670, 670, 672, 672, 696, 696, 722, 722, 934, 934, 1092, 1092, 1240, 1240, 1325, 1325, 1370, 1370, 1473, 1473]}, "dispersion_cm-1": {"(ζ, 0, 0)": {"ζ = 0": [0, 0, 0, 14, 26, 50, 52, 60, 63, 68, 79, 106, 110, 160, 168, 170, 175, 177, 180, 190, 207, 218, 223, 230, 245, 267, 278, 280, 306, 315, 341, 348, 358, 374, 538, 541, 555, 556, 561, 602, 654, 670, 671, 671, 696, 697, 725, 728, 941, 947, 1076, 1094, 1210, 1268, 1312, 1329, 1362, 1378, 1435, 1532], "ζ = 1/4*": [15, 22, 43, 47, 50, 57, 59, 62, 74, 94, 103, 110, 112, 154, 159, 160, 175, 179, 184, 190, 214, 219, 220, 231, 248, 265, 277, 279, 303, 311, 335, 345, 360, 363, 531, 551, 555, 557, 564, 593, 663, 671, 671, 672, 696, 697, 724, 725, 936, 941, 1081, 1095, 1225, 1264, 1314, 1325, 1365, 1376, 1446, 1513], "ζ = 1/2": [24, 24, 45, 45, 55, 55, 64, 64, 108, 108, 116, 116, 143, 143, 153, 153, 180, 180, 187, 187, 218, 218, 227, 227, 262, 262, 269, 269, 301, 301, 336, 336, 359, 359, 539, 539, 556, 556, 580, 580, 671, 671, 672, 672, 696, 696, 723, 723, 934, 934, 1090, 1090, 1249, 1249, 1318, 1318, 1371, 1371, 1476, 1476]}, "(0, ζ, 0)": {"ζ = 0": [0, 0, 0, 14, 26, 50, 52, 60, 63, 68, 72, 110, 115, 168, 170, 174, 177, 180, 190, 207, 218, 223, 230, 245, 258, 265, 271, 278, 280, 315, 328, 341, 348, 374, 523, 538, 555, 561, 601, 646, 654, 670, 671, 687, 696, 725, 728, 799, 941, 947, 1076, 1091, 1209, 1210, 1312, 1315, 1329, 1362, 1378, 1533], "ζ = 1/4*": [18, 31, 38, 45, 56, 60, 68, 69, 70, 104, 113, 114, 126, 142, 147, 153, 156, 175, 195, 198, 202, 208, 262, 268, 278, 289, 307, 325, 330, 336, 341, 344, 348, 368, 520, 533, 551, 564, 645, 652, 681, 682, 707, 710, 712, 723, 762, 842, 928, 952, 1074, 1088, 1203, 1208, 1307, 1314, 1327, 1343, 1366, 1477], "ζ = 1/2": [-12, 26, 33, 46, 53, 60, 63, 71, 72, 73, 80, 85, 90, 124, 147, 179, 191, 194, 195, 197, 204, 204, 267, 279, 312, 318, 330, 335, 342, 357, 359, 363, 368, 372, 517, 528, 548, 562, 643, 650, 691, 691, 714, 716, 725, 729, 864, 880, 922, 963, 1073, 1086, 1202, 1204, 1302, 1312, 1324, 1328, 1355, 1431]}, "(0, 0, ζ)": {"ζ = 0": [0, 0, 0, 14, 27, 50, 52, 60, 68, 69, 72, 106, 110, 160, 168, 170, 174, 177, 180, 190, 207, 218, 223, 230, 245, 258, 267, 280, 315, 325, 328, 341, 374, 397, 523, 555, 556, 561, 574, 602, 646, 654, 670, 671, 696, 697, 728, 728, 941, 948, 1076, 1091, 1209, 1210, 1312, 1315, 1362, 1378, 1501, 1532], "ζ = 1/4*": [8, 17, 34, 36, 49, 50, 55, 60, 71, 75, 85, 107, 109, 160, 167, 170, 170, 171, 173, 185, 211, 220, 222, 229, 247, 261, 262, 278, 318, 325, 329, 338, 378, 395, 528, 550, 557, 560, 578, 598, 647, 653, 671, 671, 696, 697, 728, 728, 942, 947, 1078, 1089, 1209, 1210, 1313, 1314, 1364, 1375, 1506, 1528], "ζ = 1/2": [15, 15, 47, 47, 51, 51, 59, 59, 78, 78, 108, 108, 133, 133, 164, 164, 166, 166, 178, 178, 217, 217, 225, 225, 251, 251, 271, 271, 322, 322, 333, 333, 387, 387, 539, 539, 558, 558, 588, 588, 650, 650, 671, 671, 697, 697, 728, 728, 945, 945, 1083, 1083, 1210, 1210, 1313, 1313, 1369, 1369, 1517, 1517]}}, "density_of_states": {"bin_width_cm-1": 100, "percent_of_modes": [16, 18, 10, 13, 0, 7, 8, 7, 1, 3, 3, 0, 3, 8, 2, 0], "percent_imaginary": "<0.1"}, "mean_frequency_cm-1": null, "zero_point_energy_meV_per_atom": null, "vibrational_entropy_J_per_K_mol_atoms": null, "isochoric_heat_capacity_J_per_K_mol_atoms": null}, "ground_state": {"method": "r²SCAN", "program": "our DFT code", "energy_above_hull_meV_per_atom": 0, "magnetic_order": "none"}, "notes_on_the_results": {"notes": ["The force constants are from frozen waves at 8 distinct wavevectors, on a superlattice that is at least 7 Å across. One more wave was calculated, where the interpolation was imaginary.", "It isn't settled whether any mode is imaginary. The lowest calculated mode is 12i cm⁻¹ at q = (0, 1/2, 0). That mode's stiffness is within the calculation's noise of zero. It has 64% of its kinetic energy on O and 29% on Cs. O moves furthest.", "The sums over the modes don't count as values, since they need every mode to be real, which is in doubt. With every imaginary mode taken as a real one of the same size, the sums over the zone give a mean frequency of 503 cm⁻¹, a zero-point energy of 93.6 meV per atom, and at 298 K an entropy of 20.5 and a heat capacity of 16.2 J/(K·mol of atoms). The lowest gap in the spectrum runs from 397 to 515 cm⁻¹."]}, "run_times": {"this_property": ["Our DFT code, r²SCAN single point, 36 runs (20 atoms): from 14 s to 23 s (both of those: 48 k-points) on 4 vCPUs (AMD EPYC), summing to 11 min.", "Our DFT code, r²SCAN single point, 127 runs: from 11 s (40 atoms, 24 k-points) to 40 s (80 atoms, 15 k-points) on 16 vCPUs (AMD EPYC), summing to 36 min.", "Our DFT code, r²SCAN DFPT permittivity and Born charges with their ground state (20 atoms, 36 k-points, further k-points of its own for the field's response): 72 s on 4 vCPUs (Intel Xeon 6975P-C).", "phonopy, phonon spectrum and thermal properties from given force constants (20 atoms): 10 s on 4 vCPUs (Intel Xeon).", "phonopy, phonon density of states from given force constants (20 atoms): 3 s on 4 vCPUs (Intel Xeon).", "phonopy, phonon dispersion from given force constants (20 atoms): 3 s on 4 vCPUs (Intel Xeon).", "Together these used 10 vCPU-hours."]}}